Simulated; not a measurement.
{"formula": "LaSeS", "space_group": "P2_1/c", "property": "band gap", "method": {"name": "HSE06, without phonons or spin–orbit coupling, but for the values that name the coupling", "program": "dft", "known_error": "In our tests on 27 semiconductors to which it gave under 1 eV, HSE06 missed the measured gap by 0.2 eV on average."}, "notes": ["Coordinates of k are in the reciprocal axes of the conventional cell."], "values": {"band_gap_eV": 0.32, "gap_type": "indirect", "valence_top_at": "zone-boundary point k = (0.5, 0.5, −0.5)", "conduction_bottom_at": "Γ", "least_direct_gap_eV": 1.59, "least_direct_gap_at": "Γ", "band_gap_with_spin_orbit_eV": 0.3}, "structure": {"cell": {"a": 8.403, "b": 4.189, "c": 8.397, "beta": 90.19}, "sites": [["La", "4e", 0.2142, 0.2162, 0.3724], ["Se", "4e", 0.4976, 0.6779, 0.3829], ["S", "4e", 0.1336, 0.7389, 0.126]], "relaxed_in": "r²SCAN", "starting_structure": "a calculated one from the Materials Project"}, "ground_state": {"method": "r²SCAN", "program": "dft", "energy_above_hull_meV_per_atom": 0, "band_gap_eV": 0.11, "magnetic_order": "none"}, "notes_on_the_results": {"notes": ["The gap with spin–orbit coupling is HSE06's, less the 0.02 eV that the coupling takes from the gap in r²SCAN on this structure."]}, "run_times": {"this_property": ["HSE06 single point with band energies (12 atoms, 72 k-points, bands at 2 k-points): 47 s on 16 vCPUs (AMD EPYC).", "r²SCAN+SOC single point with band energies (12 atoms, 60 k-points, with a search for the band edges over many further k-points): 19 s on 16 vCPUs (AMD EPYC).", "Together these used 18 vCPU-minutes.", "Of these, the runs added for a study of the band edges with spin–orbit coupling (methods run: r²SCAN+SOC) used 5.1 vCPU-minutes.", "A calculation may also rest on runs that weren't added for it."]}}